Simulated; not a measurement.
{"formula": "HfS2", "space_group": "P6_3/mmc", "property": "point defect", "of": {"defect": "O on S's site"}, "method": {"name": "HSE06 supercell at one k-point, with the atoms held where r²SCAN+rVV10 left them after a search in PBEsol, and corrected for its size", "program": "VASP 6.6.1, with our DFT code for the band gap and the permittivities, and pydefect 0.10.1 for the correction", "known_error": "This sort of defect wasn't checked systematically, but donors' levels deeper than 0.1 eV were 0.3 eV from measured ones on average, and anion vacancies' 0.5 eV."}, "notes": ["Charges from +2 to −2 were calculated, in a supercell of 54 atoms whose images lie 10.9 Å apart. There, at one mean-value k-point, away from Γ, VASP relaxed 16 defect structures with PBEsol, and then, with r²SCAN+rVV10, the best at each charge that the defect held. A relaxation stops, often at its first step in the second functional, once it is predicted to gain under 4 meV more in the first or 8 meV in the second, and that gain is counted. One that runs out of steps may have up to 50 meV left. The size correction (after Kumagai and Oba) uses a static permittivity of 4 to 32 by axis.", "An electron that might trap itself beside it wasn't sought. Only the nearest neighbours are listed, so longer bonds may be left out.", "The remaining notes are on the crystal's structure and ground state.", "The gap in r²SCAN+rVV10 is typically 20 to 30% too narrow, by our tests."], "caution": "The crystal's structure or ground state is in some doubt; see the notes after the results.", "values": {"host_band_gap_eV": 1.88, "stable_charges": [0], "transition_levels": []}, "structure": {"cell": {"a": 3.63, "c": 12.9}, "sites": [["Hf", "2a", 0, 0, 0], ["S", "4f", "1/3", "2/3", 0.1114]], "relaxed_in": "r²SCAN+rVV10", "starting_structure": "a calculated one from the Alexandria database"}, "ground_state": {"method": "r²SCAN+rVV10", "program": "our DFT code", "energy_above_hull_meV_per_atom": 26, "magnetic_order": "none"}, "notes_on_the_results": {"notes": ["VASP then ran HSE06 on one of the defect's structures and on the perfect cell, with the atoms held. Those are the states that were stable in r²SCAN or might become so, and the hybrid hasn't tested any other charge. The valence-band top is the perfect cell's highest level, moved by r²SCAN's step from its k-point to the true top, and the gap of 1.9 eV is HSE06's by our DFT code. These values leave out spin–orbit coupling, which narrows the ground state's gap by 0.03 eV.", "The defect is neutral at every Fermi level, with no level found in the gap. No positive state was found to be stable in the gap. No negative state was found to be stable in the gap.", "Counting from the valence-band top, the study from r²SCAN+rVV10's energies, in the same gap, has no level in the gap.", "At a charge of 0, it has 3 Hf at 2.10 Å, where S had 3 Hf at 2.54 Å, and lies 0.8 Å off the site.", "The remaining notes are on the crystal's structure and ground state.", "The crystal lies 26 meV per atom above another structure of this formula, in space group P-3m1."]}, "run_times": {"this_property": ["Our DFT code, r²SCAN single point, 2 runs (6 atoms): 3 s (98 k-points) and 3 s (300 k-points) on 4 vCPUs (AMD EPYC).", "Our DFT code, r²SCAN single point with band energies, 3 runs (6 atoms): from 4 s (98 k-points, bands at 35 k-points) to 8 s (192 k-points, bands at 4 k-points) on 4 vCPUs (AMD EPYC), summing to 17 s.", "Our DFT code, HSE06 single point with band energies (6 atoms, 192 k-points, bands at 1 k-point): 39 s on 16 vCPUs (AMD EPYC).", "Our DFT code, r²SCAN DFPT Γ-point phonons, permittivity and Born charges with their ground state (6 atoms, 192 k-points, 576-point k-mesh for the density and further k-points of its own for the field's response): 39 s on 16 vCPUs (AMD EPYC).", "pydefect, finite-size charge corrections, 18 runs: 2 to 4 s each on 4 vCPUs (Intel Xeon), summing to 42 s.", "Its runs, timed or not, include those on the perfect crystal, and the semilocal search for the defect's structures."]}}